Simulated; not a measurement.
{"formula": "V2O5", "space_group": "C2/m", "property": "pair of antisites", "of": {"defect": "O and V on each other's sites", "charge": 0}, "method": {"name": "r²SCAN+rVV10 supercell, relaxed in a fixed cell", "program": "dft", "known_error": "It wasn't checked against measurement; in seven tests a larger cell changed it by up to 0.34 eV, and may change it by more where the two atoms aren't neighbours or leave their sites."}, "notes": ["Those differ slightly, which adds to the error of any difference between the runs, and can by itself fail a check.", "Only the neutral defect was calculated, though in a crystal with a gap a charged one may cost less.", "An element's sites are numbered in the order in which the structure lists them.", "The remaining notes are on the crystal's structure and ground state.", "The gap in r²SCAN+rVV10 is typically 20 to 30% too narrow, by our tests."], "caution": "The crystal's structure or ground state is in some doubt; see the notes after the results.", "values": {"energy_to_exchange_two_nearby_atoms_eV": null}, "structure": {"cell": {"a": 11.509, "b": 3.539, "c": 4.241, "beta": 90.38}, "sites": [["V", "4i", 0.1483, 0, 0.1091], ["O", "2a", 0, 0, 0], ["O", "4i", 0.1467, 0, 0.4811], ["O", "4i", 0.3186, 0, 0.9988]], "relaxed_in": "r²SCAN+rVV10", "starting_structure": "a calculated one from the Materials Project"}, "ground_state": {"method": "r²SCAN+rVV10", "program": "dft", "energy_above_hull_meV_per_atom": 15, "magnetic_order": "none"}, "notes_on_the_results": {"notes": ["Its energy isn't settled. Of the 31 atoms over 5.0 Å away, it moves 1 by more than the 0.5 Å that is allowed. The largest such move is O's 0.75 Å, so the supercell may be too small for it, or the crystal unstable. A pair that lies 0.90 eV above the cheapest fails a check. Of the 18 atoms over 5.0 Å away, it moves 1 by more than the 0.5 Å that is allowed. The largest such move is O's 0.53 Å, so the supercell may be too small for it, or the crystal unstable. In a supercell of 84 atoms that repeats every 10.6 Å, the calculation gave 7.05 eV for the exchange of O3–V (1.87 Å). The cell's net moment changed by 2.00 μB. A lone swap's energy in this crystal may be very different, so nothing here counts as a value. A learned potential (PET-OMat) finds the crystal itself ready to distort, which may be its own error, so DFT started from the undistorted crystal. Other minima weren't looked for, and one may be lower.", "The remaining notes are on the crystal's structure and ground state.", "The crystal's relaxation began in space group P-1 with 14 atoms in the primitive cell, and ended within 0.03 Å of the higher symmetry of space group C2/m.", "The crystal lies 15 meV per atom above another structure of this formula, one from our own calculations in space group P4/n."]}, "run_times": {"this_property": ["The learned potential PET-OMat, relaxations of a supercell with an antisite pair, 2 runs (84 atoms, 4 defect positions): 68 s to 2.4 min each on 16 vCPUs.", "r²SCAN+rVV10 relaxation in a fixed cell, 18 runs (84 atoms, 6 k-points): from 46 s (spin-polarised, 2 steps) to 5.7 min (spin-polarised, 11 steps) on 16 vCPUs, summing to 45 min.", "r²SCAN+rVV10 single point, 14 runs (84 atoms, spin-polarised): from 44 s (6 k-points) to 2.2 min (16 k-points) on 16 vCPUs (AMD EPYC), summing to 15 min.", "r²SCAN+rVV10 single point, 2 runs (7 atoms): 6 s (72 k-points) and 6 s (192 k-points) on 4 vCPUs (AMD EPYC).", "r²SCAN+rVV10 single point, 6 runs (84 atoms, 6 k-points, spin-polarised): 3.0 to 4.2 min each on 16 vCPUs (AMD EPYC), summing to 22 min.", "r²SCAN+rVV10 relaxation in a fixed cell (84 atoms, 6 k-points, spin-polarised, 43 steps): 66 min on 16 vCPUs (AMD EPYC).", "Together these used 40 vCPU-hours.", "Its runs, timed or not, include those on the perfect crystal."]}}